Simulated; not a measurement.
{"formula": "CaGa2P2", "space_group": "R-3m", "property": "band gap under pressure", "method": {"name": "r²SCAN, from cells of slightly less and more volume with the shape and atoms relaxed, at 0 K", "program": "dft", "known_error": "In our tests of r²SCAN on nine mostly stiff crystals without moments, the gap's dE/d ln V was on average 1.0 eV from the measured one and its dE/dP 7 meV per GPa, though a soft crystal's error per GPa can be many times that."}, "caution": "The crystal's structure or ground state is in some doubt; see the notes after the results.", "structure": {"cell": {"a": 3.849, "c": 24.508}, "sites": [["Ca", "3a", 0, 0, 0], ["Ga", "6c", 0, 0, 0.4503], ["P", "6c", 0, 0, 0.2563]], "relaxed_in": "r²SCAN", "starting_structure": "a guess, made by putting other elements into another crystal's structure, and relaxing or resizing it with learned potentials"}, "values": {"gap_slope_with_pressure_meV_per_GPa": -41.7, "gap_slope_with_log_volume_eV": 2.96, "least_direct_gap_slope_with_log_volume_eV": -5.68, "hydrostatic_bulk_modulus_GPa": 71.1}, "ground_state": {"method": "r²SCAN", "program": "dft", "energy_above_hull_meV_per_atom": 0, "band_gap_eV": 0.38, "magnetic_order": "none"}, "notes_on_the_results": {"notes": ["With 1% less and more volume (steps of 0.01 in ln V), and the shape and atoms relaxed, the pressure changes by +0.73 and −0.70 GPa, which is a bulk modulus of 71.1 GPa. Each 1% of volume changes a by 0.32% and c by 0.37%.", "The r²SCAN gap changes by −30 meV when squeezed and by +30 meV when stretched, so dE/d ln V is 2.96 eV and dE/dP is −41.7 meV per GPa.", "The least direct gap changes by +57 meV when squeezed and by −57 meV when stretched, so its dE/d ln V is −5.68 eV and its dE/dP is 79.9 meV per GPa.", "The remaining notes are on the crystal's structure and ground state.", "In r²SCAN, a gap as narrow as this crystal's is often half the real one, or less."]}, "run_times": {"this_property": ["r²SCAN relaxation in a fixed cell, 5 runs (5 atoms, 432 k-points): from 5 s (1 step) to 12 s (4 steps) on 4 vCPUs (Intel Xeon), summing to 45 s.", "r²SCAN single point with band energies, 3 runs (5 atoms, 256 k-points, bands at 47 k-points): 5 to 13 s each on 4 vCPUs (Intel Xeon), summing to 23 s.", "Together these used 4.5 vCPU-minutes."]}}